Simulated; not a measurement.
{"formula": "Sr4Zr4O11", "space_group": "Pm", "property": "phonon spectrum", "method": {"name": "harmonic phonons by finite displacements in r²SCAN", "program": "The DFT code for the forces and phonopy 4.13 for the interpolation, with our own scripts for the force constants and sums", "known_error": "In our tests of r²SCAN on insulators without moments, the highest optical frequency at Γ, without any longitudinal shift, was typically 1.3% from the measured one (91 crystals) and the entropy at 298 K 1.2% (62), with nine in ten within about 6 and 4%, but one soft polar mode was 30% too low."}, "notes": ["The force constants are from frozen waves at 8 distinct wavevectors, on a superlattice that is at least 11 Å across.", "The sums over the modes are given whether or not the crystal survives to each temperature, and leave out anharmonicity and thermal expansion.", "An instability between the calculated wavevectors could be missed, as could a weak one to a uniform strain.", "The Debye temperature is that of a Debye spectrum with the same mean frequency, and can lie far from the usual one, which rests on the sound waves.", "The dispersion's lines are in the reciprocal axes of the conventional cell, and run from Γ up to the wave that doubles the primitive cell. A point with * is interpolated, which is least sure for the lowest branches, and can make a real mode imaginary. Without the LO–TO splitting, its longitudinal modes may be too low at ζ = 0, and any interpolated point is less sure.", "Wavevectors q are in the reciprocal axes of the conventional cell."], "caution": "Some of these results are doubtful; see the notes after them.", "values": {"has_imaginary_modes": false, "highest_frequency_cm-1": 779, "optical_frequencies_at_gamma_cm-1": [87, 93, 93, 96, 102, 108, 108, 119, 125, 132, 133, 133, 136, 141, 147, 149, 155, 164, 179, 192, 193, 203, 214, 218, 227, 227, 237, 247, 255, 270, 273, 296, 297, 307, 314, 321, 331, 352, 367, 384, 398, 430, 440, 465, 465, 482, 482, 495, 496, 546, 549, 636, 757, 778], "frequencies_at_zone_boundary_cm-1": {"q = (1/2, 0, 1/2)": [60, 69, 79, 83, 84, 96, 103, 106, 108, 110, 121, 129, 129, 134, 140, 140, 141, 143, 174, 182, 187, 188, 191, 199, 218, 225, 227, 237, 244, 249, 264, 266, 280, 290, 302, 305, 314, 323, 334, 367, 369, 371, 375, 380, 441, 449, 451, 453, 476, 477, 484, 489, 552, 686, 701, 716, 762], "q = (0, 1/2, 0)": [66, 67, 68, 68, 90, 91, 96, 102, 104, 116, 117, 122, 128, 129, 138, 141, 152, 157, 159, 168, 175, 182, 190, 191, 206, 209, 226, 233, 233, 249, 250, 257, 260, 284, 296, 304, 306, 320, 323, 341, 365, 382, 399, 415, 416, 426, 470, 477, 480, 491, 501, 547, 549, 595, 673, 769, 770], "q = (0, 1/2, 1/2)": [69, 76, 81, 86, 90, 91, 91, 93, 104, 106, 106, 113, 137, 152, 156, 158, 167, 174, 184, 192, 193, 203, 214, 217, 228, 230, 235, 235, 249, 251, 262, 267, 276, 278, 280, 303, 330, 332, 334, 343, 347, 349, 374, 406, 419, 423, 481, 506, 513, 517, 518, 525, 528, 667, 714, 743, 749], "q = (1/2, 1/2, 0)": [70, 72, 84, 86, 88, 92, 92, 97, 99, 103, 113, 113, 125, 135, 153, 154, 166, 170, 175, 178, 198, 199, 213, 218, 220, 224, 224, 230, 257, 262, 262, 267, 277, 282, 292, 298, 307, 320, 325, 345, 348, 360, 380, 420, 428, 436, 482, 504, 507, 515, 517, 520, 525, 668, 714, 744, 749], "q = (1/2, 0, 0)": [73, 78, 83, 84, 87, 94, 97, 100, 100, 106, 124, 124, 127, 130, 137, 148, 165, 170, 171, 180, 193, 197, 200, 206, 216, 216, 240, 242, 246, 249, 253, 269, 278, 281, 294, 295, 305, 321, 329, 345, 356, 366, 377, 419, 439, 441, 468, 488, 500, 508, 515, 522, 529, 676, 707, 723, 763], "q = (0, 0, 1/2)": [79, 85, 86, 88, 89, 93, 94, 97, 99, 104, 117, 122, 136, 140, 157, 161, 166, 169, 171, 180, 181, 198, 212, 218, 226, 231, 232, 233, 252, 258, 266, 267, 275, 285, 286, 291, 292, 320, 338, 358, 362, 366, 372, 403, 424, 427, 468, 487, 504, 514, 522, 526, 530, 674, 706, 724, 762], "q = (1/2, 1/2, 1/2)": [83, 84, 86, 87, 91, 94, 95, 100, 105, 106, 110, 112, 131, 134, 139, 140, 151, 168, 170, 173, 182, 189, 192, 202, 224, 226, 237, 240, 246, 257, 271, 287, 297, 302, 303, 310, 313, 316, 326, 339, 349, 352, 381, 388, 439, 440, 463, 470, 471, 471, 497, 532, 534, 677, 712, 741, 743]}, "dispersion_cm-1": {"(ζ, 0, 0)": {"ζ = 0": [0, 0, 0, 87, 93, 93, 96, 102, 108, 109, 119, 125, 132, 133, 133, 136, 141, 147, 149, 155, 164, 179, 192, 193, 203, 214, 218, 227, 227, 237, 247, 255, 270, 273, 296, 297, 307, 314, 321, 331, 352, 367, 384, 398, 430, 440, 465, 465, 482, 482, 495, 496, 546, 549, 636, 757, 778], "ζ = 1/4*": [50, 52, 83, 87, 95, 96, 99, 104, 106, 109, 110, 121, 127, 131, 136, 139, 148, 156, 158, 163, 176, 187, 199, 212, 215, 221, 232, 234, 245, 252, 261, 264, 272, 275, 286, 305, 307, 317, 328, 334, 348, 361, 388, 392, 433, 449, 465, 475, 489, 491, 509, 533, 537, 578, 648, 767, 775], "ζ = 1/2": [73, 78, 83, 84, 87, 94, 97, 100, 100, 106, 124, 124, 127, 130, 137, 148, 165, 170, 171, 180, 193, 197, 200, 206, 216, 216, 240, 242, 246, 249, 253, 269, 278, 281, 294, 295, 305, 321, 329, 345, 356, 366, 377, 419, 439, 441, 468, 488, 500, 508, 515, 522, 529, 676, 707, 723, 763]}, "(0, ζ, 0)": {"ζ = 0": [0, 0, 0, 87, 93, 93, 96, 102, 108, 109, 119, 125, 132, 133, 133, 136, 141, 147, 149, 155, 164, 179, 192, 193, 203, 214, 218, 227, 227, 237, 247, 255, 270, 273, 296, 297, 307, 314, 321, 331, 352, 367, 384, 398, 430, 440, 465, 465, 482, 482, 495, 496, 546, 549, 636, 757, 778], "ζ = 1/4*": [36, 37, 49, 85, 87, 89, 96, 97, 103, 119, 120, 123, 127, 134, 140, 141, 147, 151, 155, 162, 171, 177, 192, 196, 201, 206, 225, 226, 237, 245, 251, 259, 273, 285, 293, 301, 304, 317, 327, 343, 356, 367, 383, 404, 426, 427, 468, 475, 480, 491, 496, 541, 546, 549, 655, 760, 779], "ζ = 1/2": [66, 67, 68, 68, 90, 91, 96, 102, 104, 116, 117, 122, 128, 129, 138, 141, 152, 157, 159, 168, 175, 182, 190, 191, 206, 209, 226, 233, 233, 249, 250, 257, 260, 284, 296, 304, 306, 320, 323, 341, 365, 382, 399, 415, 416, 426, 470, 477, 480, 491, 501, 547, 549, 595, 673, 769, 770]}, "(0, 0, ζ)": {"ζ = 0": [0, 0, 0, 87, 93, 93, 96, 102, 108, 109, 119, 125, 132, 133, 133, 136, 141, 147, 149, 155, 164, 179, 192, 193, 203, 214, 218, 227, 227, 237, 247, 255, 270, 273, 296, 297, 307, 314, 321, 331, 352, 367, 384, 398, 430, 440, 465, 465, 482, 482, 495, 496, 546, 549, 636, 757, 778], "ζ = 1/4*": [52, 54, 73, 89, 96, 98, 99, 103, 107, 110, 117, 123, 129, 136, 141, 149, 150, 153, 156, 167, 183, 185, 203, 206, 219, 220, 229, 235, 246, 252, 266, 266, 272, 288, 291, 300, 303, 315, 321, 328, 352, 373, 376, 390, 429, 440, 463, 486, 490, 500, 504, 533, 539, 573, 647, 768, 775], "ζ = 1/2": [79, 85, 86, 88, 89, 93, 94, 97, 99, 104, 117, 122, 136, 140, 157, 161, 166, 169, 171, 180, 181, 198, 212, 218, 226, 231, 232, 233, 252, 258, 266, 267, 275, 285, 286, 291, 292, 320, 338, 358, 362, 366, 372, 403, 424, 427, 468, 487, 504, 514, 522, 526, 530, 674, 706, 724, 762]}}, "density_of_states": {"bin_width_cm-1": 40, "percent_of_modes": [0, 4, 16, 10, 10, 9, 9, 8, 6, 4, 3, 4, 6, 3, 0, 0, 2, 1, 1, 2]}, "mean_frequency_cm-1": 285, "mean_frequency_by_element_cm-1": {"Sr": 124, "Zr": 222, "O": 367}, "debye_temperature_of_the_mean_frequency_K": 547, "widest_gap_cm-1": 0, "zero_point_energy_meV_per_atom": 53.0, "vibrational_free_energy_meV_per_atom": {"50 K": 53, "100 K": 51, "200 K": 38, "298 K": 17, "600 K": -86, "1000 K": -279}, "vibrational_entropy_J_per_K_mol_atoms": {"50 K": 1.8, "100 K": 6.8, "200 K": 16.6, "298 K": 24.3, "600 K": 40.0, "1000 K": 52.4}, "isochoric_heat_capacity_J_per_K_mol_atoms": {"50 K": 4.2, "100 K": 10.5, "200 K": 17.6, "298 K": 20.8, "600 K": 23.7, "1000 K": 24.5}, "isochoric_specific_heat_at_298_K_J_per_g_K": 0.443, "mean_on_site_force_constant_N_per_m": {"Sr": 97, "Zr": 321, "O": 156}, "rms_displacement_along_one_axis_at_298_K_Å": {"Sr": 0.091, "Zr": 0.062, "O": 0.096}, "rms_displacement_along_one_axis_at_0_K_Å": {"Sr": 0.042, "Zr": 0.033, "O": 0.062}, "rms_displacement_by_axis_at_298_K_Å": {"Sr": {"a": 0.088, "b": 0.091, "c": 0.092}, "Zr": {"a": 0.058, "b": 0.067, "c": 0.06}, "O": {"a": 0.09, "b": 0.103, "c": 0.095}}}, "structure": {"cell": {"a": 5.8, "b": 8.219, "c": 5.841, "beta": 90.09}, "sites": [["Sr", "1a", 0, 0, 0], ["Sr", "1a", 0.4911, 0, 0.5046], ["Sr", "1b", 0.4974, 0.5, 0.4575], ["Sr", "1b", 0.9775, 0.5, 0.942], ["Zr", "2c", 0.4949, 0.2492, 0.9752], ["Zr", "2c", 0.9938, 0.2507, 0.4728], ["O", "1a", 0.5713, 0, 0.9492], ["O", "1a", 0.9277, 0, 0.4508], ["O", "1b", 0.0622, 0.5, 0.492], ["O", "2c", 0.2116, 0.2134, 0.7583], ["O", "2c", 0.2835, 0.2164, 0.2567], ["O", "2c", 0.7112, 0.2834, 0.6877], ["O", "2c", 0.7797, 0.2866, 0.1867]], "relaxed_in": "r²SCAN", "starting_structure": "a calculated one from the Open Quantum Materials Database"}, "ground_state": {"method": "r²SCAN", "program": "dft", "energy_above_hull_meV_per_atom": 57, "magnetic_order": "none"}, "notes_on_the_results": {"notes": ["With so small a gap the electrons are smeared by 0.15 eV, as a metal's are, which can put some of them across it.", "The band gap in r²SCAN is too small for Born charges, so the LO–TO splitting is left out near Γ, and the top of each band of modes may be too low. So may the highest frequency, and any gap between the bands may be too wide or not be real.", "The zone's boundary is listed only where a wave doubles the cell. The softest mode there has 66% of its kinetic energy on Sr, 18% on O and 16% on Zr. O moves furthest.", "The spectrum has no gap wider than 6 cm⁻¹.", "The remaining notes are on the crystal's structure and ground state.", "In r²SCAN, a gap as narrow as this crystal's is often half the real one, or less."]}, "run_times": {"this_property": ["r²SCAN single point, 277 runs: from 24 s (19 atoms, 384 k-points) to 6.1 min (38 atoms, 192 k-points) on 16 vCPUs, summing to 8.2 h.", "phonopy, phonon spectrum and thermal properties from given force constants (19 atoms): 2 s on 4 vCPUs (Intel Xeon).", "phonopy, phonon density of states from given force constants (19 atoms): 1 s on 4 vCPUs (Intel Xeon).", "phonopy, phonon dispersion from given force constants (19 atoms): 1 s on 4 vCPUs (Intel Xeon).", "Together these used 132 vCPU-hours."]}}